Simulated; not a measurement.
{"formula": "Ti4GeSiN2", "space_group": "P-6m2", "property": "electric field gradients and quadrupole couplings", "method": {"name": "r²SCAN", "program": "dft", "known_error": "In our tests on 74 crystals, 83 quadrupole couplings of various elements lay typically 10% from the measured ones, and within 25% four times in five, though small ones can be far off."}, "notes": ["The gradients are for atoms at rest. Vzz is the tensor's principal value of largest size. A coupling is the size of eQVzz/h, for the isotope's tabulated quadrupole moment Q (Stone, IAEA, INDC(NDS)-0833, 2021). A site's number counts its element's sites in the structure's order."], "caution": "Some of these results are doubtful; see the notes after them.", "structure": {"cell": {"a": 2.998, "c": 12.832}, "sites": [["Ti", "2g", 0, 0, 0.3435], ["Ti", "2h", "1/3", "2/3", 0.1613], ["Ge", "1a", 0, 0, 0], ["Si", "1d", "1/3", "2/3", 0.5], ["N", "2i", "2/3", "1/3", 0.2519]], "relaxed_in": "r²SCAN", "starting_structure": "a calculated one from the Open Quantum Materials Database"}, "values": {"sites": {"Ti1": {"Vzz_1e21_V_per_m2": 0.33, "asymmetry": 0.0, "isotope": "49Ti", "quadrupole_coupling_size_MHz": 1.97, "highest_NQR_line_MHz": 0.423}, "Ti2": {"Vzz_1e21_V_per_m2": 0.44, "asymmetry": 0.0, "isotope": "49Ti", "quadrupole_coupling_size_MHz": 2.61, "highest_NQR_line_MHz": 0.56}, "Ge": {"Vzz_1e21_V_per_m2": -19.5, "asymmetry": 0.0, "isotope": "73Ge", "quadrupole_coupling_size_MHz": 92.4, "highest_NQR_line_MHz": 15.4}, "Si": {"Vzz_1e21_V_per_m2": -7.82, "asymmetry": 0.0}, "N": {"Vzz_1e21_V_per_m2": 0.12, "asymmetry": 0.0, "Vzz_axis": "along c", "isotope": "14N", "quadrupole_coupling_size_MHz": 0.059, "highest_NQR_line_MHz": 0.044}}}, "ground_state": {"method": "r²SCAN", "program": "dft", "energy_above_hull_meV_per_atom": 44, "magnetic_order": "none"}, "notes_on_the_results": {"notes": ["By Löwdin's projections, N's p orbital along the axis of Vzz holds 1.41 electrons, and the two across it 1.41 each on average. These counts move charge from anions to cations, so they compare only between sites with like neighbours, and to about 0.03 electron. In our tests an imbalance of under 0.2 electron followed the gradient poorly.", "At Ti1, Ti2, Ge and Si, a coarser mesh of k-points may change the gradient by up to a quarter, or by 0.04 × 10²¹ V/m² where it is small."]}, "run_times": {"this_property": ["r²SCAN single point with electric field gradients (8 atoms, 5,103 k-points): 14 s on 16 vCPUs (AMD EPYC).", "r²SCAN single point with electric field gradients (8 atoms, 2,205 k-points): 21 s on 4 vCPUs (AMD EPYC).", "r²SCAN single point (8 atoms, 1,156 k-points): 23 s on 4 vCPUs (AMD EPYC).", "Together these used 6.7 vCPU-minutes."]}}